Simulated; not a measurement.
{"material": "amorphous SiO₂/largely crystalline HfO₂ with an oxide layer of 75% Nd and 25% In", "family": "dipole layers between amorphous silica and largely crystalline hafnia", "design": {"dopant": "In", "codopant": "Nd", "share": 75}, "added_cations_1e14_per_cm2": {"In": 1.81, "Nd": 5.44}, "method": "Learned potentials made this structure. NEP89 quenched the two films, and PET-MAD relaxed them, and then, with every mass set to 25 u, melted the middle of the stack at 5000 K, held it at 3200 K for 4.5 ps, cooled it to 1400 K in 9 ps and then to 100 K, and relaxed it. r²SCAN in our DFT code at 500 eV (PAW, Γ point, dipole correction) then relaxed it for up to 12 steps, towards 0.12 eV/Å. Atoms tagged 0 stayed where the potentials put them, and those tagged 2 moved as one body. The undoped stacks' and crystalline oxides' values were calculated beforehand in our DFT code, with the same PAW files. A threshold shift is the vacuum step of a blank, which is the same stack with a layer of HfO₂, less this stack's. The learned potential is poor for open 4f shells, so it melted La in place of Nd, and only the DFT relaxation tells the two apart. There Nd is trivalent, with its 4f electrons held in the core, so their levels are left out of the gap.", "check_against_measurements": "This method missed its check: for six elements, differences between mean shifts were 0.32 V off, where 0.25 was allowed and predicting no change gives 0.44. That supports a large change's direction, and not its size. The other quantities are unchecked. No measured shift was compared for In. No measured shift was compared for Nd.", "limits": "There is no silicon channel, gate metal or fixed charge, and the layer was put at the interface by hand. The potentials have no explicit long-range electrostatics. PET-MAD's energies favour large dipoles more than r²SCAN's do, so it probably exaggerates differences between layers. The slab's free faces can set its gap. The melt's height is fixed by an assumed volume for each oxide, which the added thickness mostly repeats.", "note": "This is one small glass. Its step scatters from glass to glass by 0.6 to 1.2 V, depending on the layer, so only the mean of many is a prediction. A state's shares are as our DFT code divides it among the atoms, and another division would give other shares.", "caution": "Some of these results are doubtful; see the notes after them.", "zero_of_the_shifts": "The blank only adds HfO₂ to HfO₂, which should shift nothing, yet its vacuum step lies 0.26 ± 0.05 V from that of the stack with no layer, for an unknown cause. So the zero of these shifts is unsure by about that much, and those from the blank were mostly more negative than the measured ones.", "threshold_shift_of_all_cells_V": {"mean": -0.506, "standard_error": 0.07, "cells": 128, "mean_from_the_stack_with_no_layer": -0.242}, "r2SCAN": {"vacuum_step_hafnia_less_silica_eV": -1.939, "slab_gap_eV": 3.67, "highest_filled_state_shares": {"O": 0.95, "Si": 0.02, "Hf": 0.01, "In": 0.01, "Nd": 0.02}, "lowest_empty_state_shares": {"O": 0.55, "Si": 0.04, "Hf": 0.03, "In": 0.32, "Nd": 0.07}, "threshold_shift_V": 0.71, "largest_force_left_eV_per_angstrom": 0.091, "dopants": {"In": {"effective_coordination_number": 5.06, "oxygen_bond_angstrom": 2.166, "share_of_its_oxygens_on_Si": 0.44, "share_of_its_oxygens_on_Hf": 0.44}, "Nd": {"effective_coordination_number": 4.91, "oxygen_bond_angstrom": 2.373, "share_of_its_oxygens_on_Si": 0.52, "share_of_its_oxygens_on_Hf": 0.44}}, "Si_O_Si_bridges": 42, "oxygens_on_one_Si": 13, "O_O_bonds": 0}, "structure_from_the_learned_potentials": {"cell_angstrom": [10.5, 10.5, 29.0], "elements": "O Si O O Si Si O O O O O Si O Si O Si O O Si O O O O Si Si O Si O Si O Si O O O Si Si O O Si O O O Si O Si O Si Si Si O O O Si Si O O O Si O O O O O O O Si O O O O O O O O O Hf Hf O O O O O O O O Hf O O O O O O O Hf O O O O O O Hf Hf O O O O Hf O Hf Hf O O O Hf Hf O O O O Hf O O O Hf O Hf O O O Hf Hf Hf O Hf O Hf O Hf Hf Hf Hf O O Hf In O O O Nd O O Nd Nd Nd Nd Nd O O In O O O O O", "tags": "10000011001001100010110110111100101010111001000100110000111000100000101021221112222212211222121221111221111112211112122111212222222222111122111111111111111111111111", "positions_angstrom": [[8.41, 9.424, 9.47], [5.124, 1.172, 6.041], [5.323, 3.706, 8.379], [8.865, 1.651, 5.744], [7.66, 2.62, 6.263], [10.136, 1.412, 6.714], [0.639, 0.547, 15.617], [1.6, 9.295, 9.996], [8.237, 4.099, 6.011], [4.528, 6.225, 8.385], [9.423, 4.778, 11.909], [8.641, 9.618, 7.871], [7.549, 8.554, 5.02], [3.331, 1.341, 11.775], [2.664, 2.892, 11.744], [0.167, 6.698, 8.405], [8.772, 8.165, 7.169], [3.753, 8.69, 8.846], [2.832, 9.983, 9.265], [9.89, 0.076, 7.593], [8.733, 3.522, 9.834], [3.456, 0.602, 10.31], [0.75, 8.021, 7.609], [10.49, 5.972, 11.471], [0.112, 9.57, 15.08], [2.434, 0.303, 7.905], [7.169, 9.013, 10.528], [8.009, 8.413, 11.774], [2.094, 4.001, 10.706], [3.305, 4.439, 9.775], [5.025, 7.752, 8.43], [9.002, 6.321, 5.201], [6.079, 1.986, 10.105], [10.246, 2.674, 7.743], [7.212, 2.0, 14.84], [6.013, 2.256, 8.576], [0.12, 7.142, 12.561], [3.163, 4.462, 6.982], [10.052, 2.618, 9.425], [1.494, 5.246, 11.607], [6.56, 10.345, 11.226], [3.552, 1.296, 5.661], [1.809, 5.321, 6.68], [2.248, 0.651, 12.741], [9.44, 5.14, 6.229], [1.423, 5.681, 8.233], [2.34, 0.419, 6.295], [8.09, 3.911, 11.279], [8.935, 7.883, 5.561], [7.305, 10.165, 7.147], [10.103, 10.022, 13.528], [6.355, 3.291, 14.357], [4.047, 4.688, 8.374], [1.264, 8.144, 6.06], [5.156, 1.198, 7.679], [0.493, 4.634, 5.959], [6.16, 8.109, 9.617], [6.365, 1.431, 11.602], [10.093, 1.25, 10.271], [9.471, 5.82, 7.707], [0.996, 1.225, 5.89], [10.416, 8.448, 5.156], [6.835, 4.859, 11.556], [2.024, 6.709, 5.813], [6.22, 2.295, 5.551], [6.49, 9.203, 6.098], [7.465, 2.416, 7.867], [5.609, 8.139, 6.954], [10.308, 6.777, 10.006], [2.268, 9.375, 5.773], [0.847, 3.487, 9.875], [5.518, 10.246, 5.364], [4.379, 5.045, 23.93], [2.759, 6.784, 18.078], [6.864, 10.294, 22.163], [8.339, 3.294, 23.55], [9.337, 6.841, 19.836], [2.958, 8.468, 20.102], [0.294, 5.017, 20.29], [1.614, 3.291, 22.164], [4.381, 8.543, 23.927], [6.861, 3.295, 22.167], [9.586, 3.303, 21.962], [4.382, 1.544, 23.927], [0.738, 3.785, 15.036], [5.749, 5.045, 22.457], [4.339, 10.296, 21.97], [5.452, 1.567, 20.262], [5.372, 3.384, 18.285], [1.614, 6.791, 22.166], [1.939, 1.539, 23.977], [9.634, 1.546, 23.916], [6.492, 8.47, 16.718], [0.5, 5.041, 22.449], [5.375, 6.566, 18.226], [7.193, 8.545, 23.978], [1.938, 5.039, 23.979], [10.378, 1.597, 20.145], [0.184, 9.981, 18.276], [2.93, 1.454, 19.751], [9.513, 4.102, 16.112], [0.503, 8.54, 22.447], [4.335, 6.796, 21.972], [5.493, 5.048, 20.324], [5.502, 8.481, 20.25], [7.878, 2.929, 18.798], [6.464, 1.572, 18.27], [2.949, 5.089, 20.12], [6.821, 8.769, 18.69], [0.504, 1.54, 22.446], [7.194, 1.543, 23.977], [8.288, 8.559, 20.173], [7.03, 7.285, 14.315], [9.51, 10.196, 19.859], [4.023, 3.247, 19.793], [1.939, 8.542, 23.978], [2.817, 9.849, 17.939], [6.863, 6.794, 22.168], [1.616, 10.292, 22.161], [1.568, 5.127, 18.653], [7.958, 6.983, 18.297], [3.802, 6.379, 14.763], [9.632, 5.046, 23.923], [9.463, 3.432, 19.836], [9.634, 8.543, 23.918], [8.34, 6.792, 23.551], [4.334, 3.299, 21.972], [9.586, 6.795, 21.962], [7.192, 5.044, 23.98], [3.084, 3.29, 23.556], [8.34, 10.292, 23.548], [5.751, 1.543, 22.456], [9.59, 10.295, 21.962], [3.086, 10.29, 23.553], [0.296, 8.514, 20.347], [6.763, 4.992, 18.545], [5.357, 10.288, 18.318], [4.175, 6.729, 19.856], [3.086, 6.79, 23.556], [5.752, 8.544, 22.455], [4.023, 10.273, 19.807], [10.414, 3.787, 17.964], [8.239, 5.115, 19.987], [1.52, 8.449, 18.661], [8.13, 7.125, 16.139], [8.801, 2.556, 14.963], [7.639, 4.901, 16.69], [7.142, 0.667, 13.856], [0.463, 1.918, 13.653], [7.87, 0.103, 18.771], [4.883, 1.577, 12.306], [5.92, 5.31, 13.607], [10.364, 9.537, 11.191], [4.327, 7.814, 16.356], [1.362, 6.264, 14.384], [1.53, 1.374, 17.736], [7.673, 2.418, 11.973], [1.264, 8.439, 15.295], [7.857, 9.202, 13.791], [9.822, 5.976, 15.557], [6.764, 1.567, 16.346], [9.137, 8.98, 15.569], [0.244, 6.795, 18.36], [2.603, 3.486, 18.183]]}, "structure_after_r2SCAN": {"cell_angstrom": [10.5, 10.5, 29.0], "elements": "O Si O O Si Si O O O O O Si O Si O Si O O Si O O O O Si Si O Si O Si O Si O O O Si Si O O Si O O O Si O Si O Si Si Si O O O Si Si O O O Si O O O O O O O Si O O O O O O O O O Hf Hf O O O O O O O O Hf O O O O O O O Hf O O O O O O Hf Hf O O O O Hf O Hf Hf O O O Hf Hf O O O O Hf O O O Hf O Hf O O O Hf Hf Hf O Hf O Hf O Hf Hf Hf Hf O O Hf In O O O Nd O O Nd Nd Nd Nd Nd O O In O O O O O", "tags": "10000011001001100010110110111100101010111001000100110000111000100000101021221112222212211222121221111221111112211112122111212222222222111122111111111111111111111111", "positions_angstrom": [[8.408, 9.461, 9.455], [5.124, 1.172, 6.041], [5.323, 3.706, 8.379], [8.865, 1.651, 5.744], [7.66, 2.62, 6.263], [10.136, 1.412, 6.714], [0.559, 0.623, 15.274], [1.616, 9.269, 9.995], [8.237, 4.099, 6.011], [4.528, 6.225, 8.385], [9.368, 4.84, 11.814], [8.641, 9.618, 7.871], [7.549, 8.554, 5.02], [3.334, 1.332, 11.723], [2.556, 2.856, 11.703], [0.167, 6.698, 8.405], [8.772, 8.165, 7.169], [3.753, 8.69, 8.846], [2.824, 9.974, 9.257], [9.89, 0.076, 7.593], [8.758, 3.565, 9.741], [3.45, 0.617, 10.26], [0.75, 8.021, 7.609], [10.443, 6.006, 11.412], [0.036, 9.625, 14.814], [2.434, 0.303, 7.905], [7.147, 8.995, 10.459], [8.042, 8.401, 11.661], [2.072, 4.02, 10.679], [3.322, 4.458, 9.8], [5.025, 7.752, 8.43], [9.002, 6.321, 5.201], [6.136, 1.927, 10.092], [10.246, 2.674, 7.743], [7.126, 2.117, 14.404], [6.013, 2.256, 8.576], [0.109, 7.209, 12.458], [3.163, 4.462, 6.982], [10.064, 2.634, 9.42], [1.454, 5.269, 11.576], [6.452, 10.271, 11.134], [3.552, 1.296, 5.661], [1.809, 5.321, 6.68], [2.307, 0.615, 12.719], [9.44, 5.14, 6.229], [1.423, 5.681, 8.233], [2.34, 0.419, 6.295], [8.054, 3.956, 11.148], [8.935, 7.883, 5.561], [7.305, 10.165, 7.147], [10.092, 10.065, 13.251], [6.248, 3.404, 14.031], [4.047, 4.688, 8.374], [1.264, 8.144, 6.06], [5.156, 1.198, 7.679], [0.493, 4.634, 5.959], [6.179, 8.039, 9.585], [6.403, 1.378, 11.642], [10.145, 1.321, 10.374], [9.471, 5.82, 7.707], [0.996, 1.225, 5.89], [10.416, 8.448, 5.156], [6.791, 4.908, 11.306], [2.024, 6.709, 5.813], [6.22, 2.295, 5.551], [6.49, 9.203, 6.098], [7.465, 2.416, 7.867], [5.609, 8.139, 6.954], [10.27, 6.835, 9.976], [2.268, 9.375, 5.773], [0.854, 3.536, 9.808], [5.518, 10.246, 5.364], [4.26, 5.015, 23.348], [2.654, 6.749, 17.438], [6.744, 10.264, 21.58], [8.219, 3.264, 22.967], [9.244, 6.814, 19.27], [2.826, 8.42, 19.452], [0.192, 4.986, 19.72], [1.494, 3.261, 21.581], [4.262, 8.513, 23.344], [6.741, 3.265, 21.584], [9.467, 3.273, 21.38], [4.262, 1.514, 23.345], [0.705, 3.834, 14.583], [5.629, 5.015, 21.874], [4.22, 10.266, 21.387], [5.342, 1.553, 19.694], [5.27, 3.362, 17.715], [1.494, 6.761, 21.583], [1.82, 1.509, 23.395], [9.514, 1.516, 23.333], [6.444, 8.53, 16.182], [0.381, 5.011, 21.866], [5.275, 6.588, 17.655], [7.074, 8.515, 23.396], [1.819, 5.009, 23.396], [10.299, 1.563, 19.55], [0.036, 9.956, 17.692], [2.822, 1.443, 19.239], [9.473, 4.09, 15.6], [0.384, 8.51, 21.864], [4.216, 6.766, 21.389], [5.378, 5.026, 19.745], [5.376, 8.459, 19.698], [7.767, 2.895, 18.256], [6.351, 1.542, 17.741], [2.838, 5.087, 19.549], [6.718, 8.764, 18.164], [0.384, 1.51, 21.863], [7.075, 1.513, 23.394], [8.187, 8.534, 19.623], [6.892, 7.264, 13.929], [9.404, 10.162, 19.288], [3.921, 3.232, 19.218], [1.82, 8.512, 23.395], [2.704, 9.899, 17.4], [6.743, 6.764, 21.585], [1.497, 10.262, 21.578], [1.481, 5.102, 18.084], [7.833, 6.966, 17.785], [3.746, 6.477, 14.298], [9.513, 5.016, 23.34], [9.354, 3.408, 19.27], [9.514, 8.513, 23.336], [8.22, 6.762, 22.968], [4.214, 3.269, 21.39], [9.467, 6.765, 21.379], [7.072, 5.014, 23.398], [2.965, 3.26, 22.974], [8.22, 10.262, 22.965], [5.632, 1.513, 21.873], [9.47, 10.265, 21.379], [2.967, 10.26, 22.971], [0.203, 8.484, 19.738], [6.658, 4.957, 17.993], [5.241, 10.251, 17.764], [4.053, 6.722, 19.27], [2.966, 6.76, 22.974], [5.632, 8.514, 21.873], [3.879, 10.238, 19.223], [10.345, 3.708, 17.436], [8.141, 5.084, 19.423], [1.382, 8.437, 17.963], [8.068, 7.079, 15.674], [8.732, 2.535, 14.523], [7.588, 4.872, 16.191], [6.976, 0.78, 13.353], [0.454, 1.895, 13.233], [7.75, 0.098, 18.26], [4.855, 1.615, 12.222], [5.746, 5.407, 13.25], [10.295, 9.454, 11.059], [4.26, 7.928, 15.887], [1.357, 6.268, 14.141], [1.37, 1.401, 17.331], [7.704, 2.491, 11.86], [1.136, 8.463, 15.209], [7.692, 9.245, 13.574], [9.765, 5.985, 15.131], [6.672, 1.496, 15.826], [9.029, 9.035, 15.232], [0.129, 6.74, 17.789], [2.519, 3.462, 17.632]]}, "notes_on_the_results": {"known_limit": "Where our DFT code holds a lanthanide's 4f shell in the core, it uses pslibrary's PAW files with an added f projector. That projector was set by agreement with VASP, so a repeat in VASP isn't wholly independent. "}, "run_times": ["melt and quench of 2 cells with the learned potential PET-MAD, 64 runs (164 atoms): 2,383 to 6,488 s each on 4 vCPUs (AMD EPYC, Intel Xeon).", "r²SCAN relaxation in our DFT code, 128 runs (164 atoms): 178 to 1,226 s each on 16 vCPUs (AMD EPYC, Intel Xeon).", "HSE06 single point in our DFT code, 4 runs (164 atoms): 500 to 1,017 s each on 16 vCPUs (AMD EPYC, Intel Xeon)."]}